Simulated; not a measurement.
{"formula": "AgNO3", "space_group": "R-3c", "property": "refractive index and optical absorption", "method": {"name": "r²SCAN by independent particles, moved to HSE06's gap, without excitons, local fields, phonons or spin–orbit coupling", "program": "dft", "known_error": "In our tests on 54 crystals with direct gaps over 1.2 eV, it missed the refractive index measured below the gap by 3% on average, while Abbe numbers were about a quarter too high, and absorption near the edge was often only half the measured."}, "notes": ["Local fields, which are strong in a molecule or a molecular ion, would lower the index most along its bonds, and can halve the birefringence.", "The onsets share the error of HSE06's gap. In our tests on 80 compounds of Cu or Ag, HSE06 missed the measured gap by 0.35 eV on average, and was usually too narrow.", "The remaining notes are on the crystal's structure and ground state.", "r²SCAN puts Cu's and Ag's filled d levels too high, so such a compound's gap is typically 0.8 to 1.5 eV too narrow, and can close."], "structure": {"cell": {"a": 5.154, "c": 17.066}, "sites": [["Ag", "6b", 0, 0, 0], ["N", "6a", 0, 0, 0.25], ["O", "18e", 0.2438, 0, 0.25]], "relaxed_in": "r²SCAN", "starting_structure": "a calculated one from the Alexandria database"}, "values": {"refractive_index_at_long_wavelengths": 1.86, "electronic_permittivity": 3.45, "refractive_index_at_589_nm": 1.93, "refractive_index_at_589_nm_by_polarisation": {"across c": 2.06, "along c": 1.62}, "birefringence_at_long_wavelengths": 0.382, "birefringence_at_589_nm": 0.438, "abbe_number": 16, "onset_of_direct_absorption_at_1_per_μm_eV": 3.55, "onset_above_band_gap_eV": 0.18, "onset_of_direct_absorption_at_10_per_μm_eV": 3.94, "direct_absorption_at_589_nm_per_μm": 0, "efficiency_of_an_ideal_solar_cell_0.5_μm_thick_by_direct_absorption_percent": 1.1}, "measured": ["Measured on AgNO3 (Pbca): refractive index 1.744 (293 K).", "Measured on AgNO3 (Pbca): refractive index 1.729 (at 589 nm)."], "ground_state": {"method": "r²SCAN", "program": "dft", "energy_above_hull_meV_per_atom": 8, "magnetic_order": "none"}, "notes_on_the_results": {"notes": ["Every transition is moved up by 1.30 eV, which makes the least direct gap 3.47 eV, as in HSE06. The band gap in HSE06 is 3.37 eV, and without phonons nothing is absorbed between the two.", "The transition across r²SCAN's least direct gap, at Γ, is forbidden or nearly so: its Kane energy 2|p|²/m is under 0.01 eV. The first transition at that point whose mean Kane energy is 1 eV or more lies 2.43 eV higher.", "Some polarisation reaches 1 per μm at 3.53 eV, and at 3.97 eV all of them do, a spread of 0.44 eV. By axis, it is first reached at 3.53 eV across c and 3.97 eV along c.", "Up to 10 eV, the mean ε₂, smoothed by 0.1 eV, has peaks of 4.9 at 4.5 eV, 2.9 at 5.1 eV and 3.0 at 7.4 eV.", "The remaining notes are on the crystal's structure and ground state.", "The crystal lies 8 meV per atom above another structure of this formula, one from the Materials Project in space group Pbca."]}, "run_times": {"this_property": ["HSE06 single point with band energies (10 atoms, 108 k-points, bands at 2 k-points): 17 s on 16 vCPUs (Intel Xeon).", "r²SCAN single point with independent-particle optics (10 atoms, 196 k-points, 72 bands, k·p interpolation between the k-points): 17 s on 4 vCPUs (AMD EPYC).", "r²SCAN single point with independent-particle optics (10 atoms, 196 k-points, 1 k-point for the optics, 15 empty bands): 5 s on 4 vCPUs (AMD EPYC).", "Together these used 6.0 vCPU-minutes."]}}